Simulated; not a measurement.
{"formula": "ZnSnAs2", "space_group": "I-42d", "property": "sound speeds, the Debye temperature, and rough estimates of the thermal conductivity", "method": {"name": "Christoffel's equation for sound, starting from the crystal as relaxed in AM05", "program": "VASP 6.6.1", "run_in": "AM05", "by_quantity": ["Debye temperature, longitudinal speed of sound, transverse speed of sound: AM05, from the elastic constants"], "in_general": "The elastic constants, from strained cells in the ground state's own method, give the speeds and the Debye temperature. Cahill's model gives the conductivity of a glass, and Slack's formula a rough one for the crystal, with no scattering calculated and the anharmonicity guessed from Poisson's ratio. In our test on 51 measured crystals, with r²SCAN's elastic constants, Slack's was typically off by a factor of 2.6, either way. The ground state's own program gives the stresses. Our own scripts fit the elastic constants to them, and apply the published formulas."}, "values": {"longitudinal_sound_speed_of_a_polycrystal_in_km/s": 4.31, "shear_sound_speed_of_a_polycrystal_in_km/s": 2.45, "Debye_mean_of_the_sound_speeds_in_km/s": 2.7, "highest_sound_speed_in_any_direction_in_km/s": 4.59, "lowest_sound_speed_in_any_direction_in_km/s": 1.97, "acoustic_impedance_of_a_polycrystal_in_MRayl": 23.8, "Debye_temperature_from_the_elastic_constants_in_K": 274, "least_lattice_thermal_conductivity_at_300_K_by_Cahill's_model_in_W/(m_K)": 0.56, "lattice_thermal_conductivity_at_300_K_by_Slack's_formula_in_W/(m_K)": null}, "structure": {"cell": {"a": 5.852, "c": 11.759}, "sites": [["Zn", "4a", 0, 0, 0], ["Sn", "4b", 0, 0, 0.5], ["As", "8d", 0.2251, 0.25, 0.125]], "relaxed_in": "AM05", "starting_structure": "a measured one from the Crystallography Open Database"}, "notes_on_the_results": {"notes": ["Sound, from the elastic constants by VASP's AM05: in a polycrystal 4.31 km/s lengthwise and 2.45 in shear, from a bulk modulus of 58.5 GPa, a shear modulus of 33.0 GPa and a density of 5.51 g/cm³. Its acoustic impedance is 23.8 MRayl.", "The three waves' speeds in km/s are 3.98, 2.81 and 2.80 along a; 4.03, 2.80 and 2.80 along c. Over all directions they range from 1.97 to 4.59.", "Debye temperature: 274 K, from a mean speed of 2.70 km/s, which is over the single crystal's directions and weights the slowest waves most.", "Cahill's model gives 0.56 W/(m K) at 300 K for the conductivity that its lattice would have as a glass, which is roughly the least that it could have.", "In AM05 it is a metal, whose electrons carry and scatter heat, so Slack's estimate is left out."]}, "run_times": {"this_calculation": ["The learned potential PET-OMat, finite-difference Hessian to precondition DFT's relaxation, 4 runs (8 atoms): 9 to 10 s each on 4 vCPUs (AMD EPYC), summing to 37 s.", "VASP, AM05 relaxation in a fixed cell for the elastic constants, 4 runs (8 atoms, 12×12×12 k-mesh, 3 steps): 16 to 60 min each on 16 vCPUs, summing to 2.4 h.", "Together these used 38 vCPU-hours."]}}